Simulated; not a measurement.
{"material": "amorphous Si₇₄Y₂₆ oxynitride with 58% N", "family": "silicate glasses and oxynitrides", "design": {"base": "Si", "second": "Y", "second_percent": 26, "third": null, "third_percent": 0, "fourth": null, "fourth_percent": 0, "nitrogen": 58}, "nominal_atomic_percent": {"N": 34.32, "O": 24.85, "Si": 30.21, "Y": 10.61}, "method": "One cell of this glass, which learned potentials quenched from the melt and DFT then relaxed. One cell's values scatter about the glass's. Springs kept the hot anions from pairing. So fast a quench leaves more disorder than a real glass has, and the composition may really crystallise or unmix. VASP then calculated the cells in r²SCAN+rVV10 at one k-point, without spin. A cell counts as relaxed if no force is over 0.15 eV/Å. A learned potential proposes how the ions follow a strain or a field, and directions in which it slides are pinned. That can leave one cell's modulus a fifth too high. The moduli are Voigt's averages, an upper bound. Neighbours are counted within 1.32 times the cation's usual distance to its three nearest anions, and their means are over the cations. The mean bond length averages each kind of bond's median. The formation energy is from the elements' crystals and molecules, whose runs had their own cutoff and k-meshes, with no correction. The electrons' responses are plain r²SCAN's. The spectrum is of independent electrons on a finer mesh, with the empty bands raised by HSE06's shift. Tauc's line is fitted where α is 30,000 to 200,000 per cm, and no gap is given where it ends well below the cells' lowest transitions. The index is at 633 nm, from ε∞ in a finite field, with that spectrum's dispersion.", "check_against_measurements": {"summary": "Against measurements on dense films and bulk glasses of oxides and oxynitrides, this method's mean error, and its root-mean-square error in a change, were: density 1% low and 5% (45 cases); Young's modulus 18% low and 21% (29 cases); index 1% high and 3% (34 cases); dielectric constant κ 3% low and 37% (76 cases); Tauc gap 13% low and 23% (31 cases, and 1 with no value). Over amorphous materials of all sorts, they were 1% high and 2% for 50 bond lengths, and 1% high and 13% for 53 coordination numbers. No formation energy or thermal conductivity was compared.", "properties": {"density": {"bar": "met", "least_change_taken_as_resolved": "12%"}, "Young's modulus": {"bar": "missed, with an error in a change of 21% (23% among films), against a bar of 11% and 64% for predicting no change", "least_change_taken_as_resolved": "26%"}, "refractive index": {"bar": "missed, with an error in a change of 4.1% among films, against a bar of 3.5% and 19% for predicting no change", "least_change_taken_as_resolved": "7%"}, "dielectric constant κ": {"bar": "missed, with an error in a change of 37% (45% among films), against a bar of 15% and 90% for predicting no change", "least_change_taken_as_resolved": "45%"}, "Tauc gap": {"bar": "missed, with an error in a change of 23%, against a bar of 9% and 39% for predicting no change", "least_change_taken_as_resolved": "26%"}, "mean bond length": {"bar": "missed, with an error in a change of 2.7% among films, against a bar of 2% and 22% for predicting no change", "least_change_taken_as_resolved": "4%"}, "mean coordination number": {"bar": "missed, with an error in a change of 13% (15% among films), against a bar of 10% and 69% for predicting no change", "least_change_taken_as_resolved": "17%"}}}, "atoms_in_the_cell": {"N": 35, "O": 24, "Si": 30, "Y": 11}, "density_g_per_cm3": 3.652, "youngs_modulus_gpa": 147.478, "mean_coordination": 4.61, "mean_bond_length_angstrom": 1.951, "formation_energy_ev_per_atom": -2.032, "static_dielectric_constant": 10.668, "refractive_index": 1.975, "tauc_gap_ev": 4.485, "bulk_modulus_gpa": 102.812, "shear_modulus_gpa": 58.48, "electronic_dielectric_constant": 3.786, "hse06_gap_between_levels_at_gamma_ev": 4.076, "failures": [], "structure_from_the_learned_potential": {"cubic_cell_side_angstrom": 10.721, "positions_angstrom": {"N": [[1.697, 5.25, 4.595], [1.65, 0.562, 7.402], [9.249, 5.574, 0.918], [2.64, 2.939, 4.139], [5.707, 6.574, 3.062], [7.966, 8.088, 2.46], [1.393, 5.877, 0.397], [6.307, 3.895, 3.886], [0.61, 4.169, 2.344], [3.64, 4.91, 2.52], [7.404, 6.841, 10.696], [0.492, 9.941, 9.559], [9.315, 3.357, 4.354], [1.151, 1.709, 10.107], [6.133, 4.736, 1.147], [4.065, 4.884, 5.959], [8.666, 0.774, 10.584], [7.057, 7.34, 5.383], [10.573, 4.786, 8.851], [6.019, 9.749, 6.811], [4.834, 1.063, 3.192], [6.739, 9.643, 4.169], [7.617, 3.95, 9.921], [10.069, 9.771, 3.325], [7.037, 1.039, 8.212], [2.197, 0.076, 3.925], [6.851, 1.411, 5.324], [0.132, 7.346, 8.838], [9.013, 2.758, 1.538], [10.508, 7.201, 2.137], [8.378, 6.729, 7.917], [6.255, 2.017, 0.775], [3.861, 1.405, 5.929], [9.826, 1.474, 8.246], [7.666, 0.503, 2.579]], "O": [[8.298, 5.739, 3.695], [3.235, 10.594, 9.89], [6.355, 8.599, 9.395], [4.082, 7.389, 0.078], [5.273, 10.343, 0.754], [4.476, 8.205, 5.461], [9.467, 8.59, 0.187], [1.828, 9.706, 1.374], [1.729, 8.307, 3.592], [7.55, 4.721, 6.082], [3.497, 8.745, 8.108], [3.593, 1.826, 0.774], [4.817, 3.864, 9.747], [3.992, 8.787, 2.725], [10.482, 5.651, 6.487], [0.226, 1.565, 2.824], [3.503, 2.032, 8.635], [10.468, 7.479, 4.838], [8.837, 9.597, 8.53], [1.996, 7.327, 6.166], [6.069, 6.44, 7.861], [2.517, 5.882, 8.864], [10.594, 0.895, 5.361], [1.897, 3.21, 6.707]], "Si": [[0.8, 6.426, 5.501], [2.821, 1.428, 10.081], [7.299, 6.262, 6.675], [7.236, 6.967, 3.669], [2.758, 1.788, 7.182], [1.008, 5.854, 9.503], [8.522, 0.528, 8.903], [10.033, 3.019, 2.829], [6.117, 3.481, 10.598], [8.196, 9.679, 3.148], [0.075, 8.172, 3.416], [4.957, 1.088, 1.388], [7.671, 5.185, 0.361], [10.025, 8.796, 9.343], [2.68, 4.095, 5.504], [7.881, 1.542, 1.18], [5.48, 4.869, 2.722], [3.412, 1.397, 4.242], [2.151, 4.241, 3.131], [8.985, 7.322, 1.161], [7.108, 7.221, 9.072], [0.606, 0.716, 8.738], [0.144, 5.632, 1.517], [6.429, 0.631, 3.853], [2.575, 9.507, 2.775], [6.05, 8.753, 5.484], [9.948, 6.113, 7.998], [7.91, 4.296, 4.35], [6.809, 0.461, 6.675], [0.39, 0.412, 3.967]], "Y": [[3.678, 5.296, 0.183], [5.634, 3.266, 5.954], [10.326, 2.737, 6.37], [5.222, 10.282, 8.959], [5.704, 8.229, 1.172], [3.612, 6.854, 3.945], [9.726, 3.112, 10.088], [2.654, 9.556, 6.326], [3.866, 6.639, 7.41], [10.67, 0.135, 0.871], [2.374, 8.601, 10.076]]}}, "structure_relaxed_by_dft": {"cubic_cell_side_angstrom": 10.7, "positions_angstrom": {"N": [[1.695, 5.239, 4.579], [1.646, 0.568, 7.381], [9.23, 5.551, 0.928], [2.621, 2.932, 4.137], [5.696, 6.557, 3.043], [7.952, 8.071, 2.457], [1.395, 5.846, 0.4], [6.28, 3.889, 3.896], [0.607, 4.152, 2.333], [3.638, 4.885, 2.51], [7.409, 6.829, 10.68], [0.487, 9.934, 9.537], [9.298, 3.34, 4.342], [1.138, 1.721, 10.081], [6.13, 4.709, 1.132], [4.066, 4.884, 5.952], [8.645, 0.754, 10.557], [7.049, 7.325, 5.369], [10.564, 4.772, 8.827], [6.012, 9.722, 6.807], [4.823, 1.065, 3.181], [6.727, 9.628, 4.169], [7.602, 3.949, 9.868], [10.046, 9.752, 3.33], [7.007, 1.048, 8.197], [2.199, 0.084, 3.925], [6.848, 1.416, 5.313], [0.137, 7.335, 8.826], [9.007, 2.729, 1.528], [10.493, 7.193, 2.121], [8.371, 6.723, 7.907], [6.243, 2.006, 0.749], [3.874, 1.416, 5.921], [9.795, 1.471, 8.221], [7.637, 0.491, 2.561]], "O": [[8.277, 5.717, 3.672], [3.204, 10.575, 9.892], [6.324, 8.586, 9.386], [4.074, 7.37, 0.077], [5.243, 10.324, 0.75], [4.468, 8.177, 5.458], [9.452, 8.583, 0.185], [1.814, 9.687, 1.385], [1.73, 8.292, 3.602], [7.565, 4.712, 6.074], [3.483, 8.745, 8.094], [3.58, 1.844, 0.78], [4.811, 3.863, 9.696], [3.995, 8.776, 2.727], [10.455, 5.626, 6.471], [0.237, 1.564, 2.829], [3.504, 2.012, 8.624], [10.439, 7.453, 4.824], [8.813, 9.576, 8.494], [1.988, 7.301, 6.167], [6.068, 6.428, 7.843], [2.521, 5.874, 8.845], [10.567, 0.899, 5.365], [1.9, 3.215, 6.709]], "Si": [[0.795, 6.402, 5.488], [2.806, 1.435, 10.069], [7.305, 6.256, 6.661], [7.218, 6.948, 3.657], [2.761, 1.785, 7.167], [1.013, 5.842, 9.486], [8.488, 0.524, 8.877], [10.018, 3.01, 2.821], [6.111, 3.469, 10.549], [8.18, 9.658, 3.15], [0.075, 8.157, 3.408], [4.944, 1.093, 1.387], [7.663, 5.17, 0.349], [10.004, 8.788, 9.318], [2.679, 4.089, 5.497], [7.86, 1.526, 1.168], [5.468, 4.855, 2.709], [3.414, 1.405, 4.241], [2.149, 4.223, 3.115], [8.959, 7.306, 1.149], [7.098, 7.218, 9.059], [0.6, 0.722, 8.709], [0.144, 5.62, 1.517], [6.416, 0.634, 3.846], [2.575, 9.493, 2.783], [6.04, 8.736, 5.479], [9.938, 6.102, 7.984], [7.894, 4.274, 4.33], [6.785, 0.462, 6.662], [0.391, 0.411, 3.975]], "Y": [[3.668, 5.273, 0.176], [5.642, 3.284, 6.0], [10.29, 2.741, 6.368], [5.186, 10.272, 8.953], [5.686, 8.225, 1.169], [3.607, 6.831, 3.942], [9.722, 3.103, 10.059], [2.631, 9.531, 6.304], [3.87, 6.643, 7.397], [10.644, 0.141, 0.879], [2.359, 8.582, 10.064]]}}, "run_times": ["melt and quench on the learned potential PET-MAD-S 1.6 (with VASP's single points, to correct its pressure), 6 runs (98 to 103 atoms): 4,025 to 10,056 s each on 4 vCPUs (AMD EPYC, Intel Xeon).", "r²SCAN+rVV10 relaxation in VASP, 6 runs (98 to 103 atoms): 238 to 1,498 s each on 16 vCPUs (AMD EPYC).", "r²SCAN response to a field in VASP, 4 runs (98 to 103 atoms): 1,058 to 1,842 s each on 16 vCPUs (AMD EPYC, Intel Xeon).", "r²SCAN+rVV10 force constants in VASP, 4 runs (98 to 103 atoms): 341 to 885 s each on 16 vCPUs (AMD EPYC, Intel Xeon).", "r²SCAN+rVV10 elastic constants in VASP, 6 runs (98 to 103 atoms): 516 to 1,134 s each on 16 vCPUs (AMD EPYC).", "HSE06 levels in VASP, 4 runs (98 to 103 atoms): 123 to 232 s each on 16 vCPUs (AMD EPYC, Intel Xeon).", "r²SCAN optical spectrum in VASP, 4 runs (98 to 103 atoms): 497 to 756 s each on 16 vCPUs (AMD EPYC)."]}